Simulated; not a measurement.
{"formula": "RbTmMgTe3", "space_group": "Cmcm", "property": "effective masses", "method": {"name": "r²SCAN+rVV10 without spin–orbit coupling or phonons, as the bare bands' conductivity masses, averaged over each edge's carriers at 300 K", "program": "Our DFT code and BoltzTraP2 26.3.1", "known_error": "We have no test with 4f electrons in the core, and in our tests against HSE06 with spin–orbit coupling, r²SCAN's mean masses were 8% off for the electrons of 12 semiconductors and 13% off for the holes of nine, which were mostly too light."}, "notes": ["A carrier's mass is the harmonic mean over directions.", "The distance to the next band is the least at one k-point, among the states within 0.1 eV of the edge.", "Spin–orbit coupling on its heavy atoms can change the masses markedly.", "Real 4f levels, which are left out, can lie within the gap, and then take the place of a band edge.", "Coordinates of k are in the reciprocal axes of the conventional cell.", "The remaining notes are on the crystal's structure and ground state.", "Tm is calculated as trivalent, with its 4f electrons held in the core, so their moment and levels are left out. Its PAW file is pslibrary's, regenerated with an added f projector that was set by agreement with VASP.", "Tm's empty 4f level may really lie below the conduction band, and narrow the gap.", "The gap in r²SCAN+rVV10 is usually too narrow, unless a real 4f level lies inside it.", "With spin–orbit coupling a gap in r²SCAN+rVV10 is usually too narrow, so it needn't be nearer the real one than the gap without.", "The ground state's values with spin–orbit coupling are our DFT code's without it, plus the changes that VASP finds in r²SCAN, since our DFT code can't add it with our PAW files that hold 4f electrons in the core."], "caution": "The crystal's structure or ground state is in some doubt; see the notes after the results.", "values": {"electron_mass_mₑ": 0.46, "electron_masses_by_direction_mₑ": {"along a": 0.21, "along c": 1.1, "along b": 1.2}, "electron_density_of_states_mass_mₑ": 0.62, "effective_density_of_conduction_states_at_300_K_per_cm3": 1.2e+19, "conduction_bottom_at": "zone-boundary point k = (0, 1, 0)", "distance_to_the_next_conduction_band_eV": 0.24, "hole_mass_mₑ": 0.58, "hole_masses_by_direction_mₑ": {"along a": 0.26, "along c": 1.1, "along b": 2.4}, "hole_density_of_states_mass_mₑ": 0.88, "effective_density_of_valence_states_at_300_K_per_cm3": 2.1e+19, "valence_top_at": "Γ", "distance_to_the_next_valence_band_eV": 0.0}, "structure": {"cell": {"a": 4.447, "b": 16.007, "c": 11.654}, "sites": [["Rb", "4c", 0, 0.2524, 0.25], ["Tm", "4a", 0, 0, 0], ["Mg", "4c", 0, 0.5379, 0.25], ["Te", "4c", 0, 0.9333, 0.25], ["Te", "8f", 0, 0.3728, 0.5498]], "relaxed_in": "r²SCAN+rVV10", "starting_structure": "a calculated one from the Alexandria database"}, "ground_state": {"method": "r²SCAN+rVV10", "program": "our DFT code", "energy_above_hull_meV_per_atom": 7, "magnetic_order_without_4f_moments": "none"}, "notes_on_the_results": {"notes": ["The remaining notes are on the crystal's structure and ground state.", "The ground state's band edges weren't searched for again with spin–orbit coupling, so its gap with that may be too wide."]}, "run_times": {"this_property": ["Our DFT code, r²SCAN+rVV10 single point with band energies, 6 runs (12 atoms, 24 k-points): from 11 s (bands at 34 k-points) to 40 s (bands at 251 k-points) on 16 vCPUs (Intel Xeon), summing to 2.7 min.", "BoltzTraP2, band interpolation and Boltzmann transport (12 atoms, 7 bands, 669 irreducible k-points): 16 s on 4 vCPUs (Intel Xeon).", "Together these used 44 vCPU-minutes."]}}